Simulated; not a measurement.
{"formula": "SiC", "space_group": "P6_3mc", "property": "Bader charges", "method": {"name": "r²SCAN, with Bader's analysis of the density", "program": "our DFT code", "known_error": "In our tests on over 100 crystals, our DFT code's and VASP's mean charges of an element differed by 0.01 e in the median, and by about 0.3 e at most, in perchlorates, where our DFT code's match a calculation with all the electrons."}, "notes": ["A Bader charge is not an oxidation state: in a salt it's usually smaller, and in an alloy it also counts how the atoms share the space.", "Our own script averages the atoms' charges, and gives any maximum of the density on a bond between two like atoms of a non-metal or metalloid to those atoms.", "The remaining notes are on the crystal's structure and ground state.", "A crystal with this formula and space group has been made, but this one began from another, predicted structure, and needn't have the same arrangement of atoms.", "The gap in r²SCAN is typically 20 to 30% too narrow, by our tests."], "caution": "The crystal's structure or ground state is in some doubt; see the notes after the results.", "structure": {"cell": {"a": 3.078, "c": 10.076}, "sites": [["Si", "2a", 0, 0, 0], ["Si", "2b", "1/3", "2/3", 0.25], ["C", "2a", 0, 0, 0.1874], ["C", "2b", "1/3", "2/3", 0.4381]], "relaxed_in": "r²SCAN", "starting_structure": "a calculated one from the Alexandria database"}, "values": {"mean_charges_e": {"Si": 2.88, "C": -2.88}, "mean_basin_volumes_Å3": {"Si": 4.3, "C": 16.4}}, "ground_state": {"method": "r²SCAN", "program": "our DFT code", "energy_above_hull_meV_per_atom": 0, "magnetic_order": "none"}, "notes_on_the_results": {"notes": ["The remaining notes are on the crystal's structure and ground state.", "Another structure of this formula is level with the crystal within the error of its estimate. The estimate rests on a stored DFT result in VASP's r²SCAN, shifted by a fit to the scale of our DFT code's r²SCAN. Only the shift depends on a structure that a learned potential relaxed."]}, "run_times": {"this_property": ["Our DFT code, r²SCAN single point with Bader charges (8 atoms, 576 k-points): 7 s on 4 vCPUs (AMD EPYC)."]}}